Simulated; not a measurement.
{"formula": "LaPd", "space_group": "Cmcm", "property": "vacancy", "of": {"defect": "La vacancy", "charge": 0}, "method": {"name": "r²SCAN supercell, relaxed in a fixed cell", "program": "dft", "known_error": "In 25 pure metals the vacancy's energy was 0.3 eV from the measured one on average and up to 1.1 eV off; no alloy or metallic compound was checked, and of magnetic compounds only two oxides, whose O vacancies were 0.3 and 0.9 eV too high."}, "notes": ["It is in a supercell of 48 atoms that repeats every 11.1 Å.", "In the compound the chemical potential of La is at most its element's, and wherever it is lower, the vacancy costs less by as much."], "caution": "Some of these results are doubtful; see the notes after them.", "values": {"formation_energy_with_its_atom_put_in_its_element_eV": 2.71, "the_same_with_no_atom_moved_eV": 3.05, "element_as": "double hcp La (space group P6_3/mmc)", "change_of_net_moment_muB": 0.0}, "structure": {"cell": {"a": 3.97, "b": 11.091, "c": 4.653}, "sites": [["La", "4c", 0, 0.1345, 0.25], ["Pd", "4c", 0, 0.4121, 0.25]], "relaxed_in": "r²SCAN", "starting_structure": "a calculated one from the Materials Project"}, "ground_state": {"method": "r²SCAN", "program": "dft", "energy_above_hull_meV_per_atom": 0, "magnetic_order": "none"}, "notes_on_the_results": {"notes": ["The energy with no atom moved is rough, since it adds the gain by relaxing as found on the relaxation's coarser k-points.", "Relaxing moves the nearest atoms: 7 Pd by 0.08 to 0.26 Å outwards.", "The final run's finer k-points lowered the vacancy's energy by 0.09 eV, which is included. A learned potential (PET-OMat) gave DFT its first guess, and found no other low minimum by pushing the atoms around this vacancy. From the undistorted crystal, DFT reached the same energy."]}, "run_times": {"this_property": ["The learned potential PET-OMat, relaxations of a supercell with a vacancy (47 atoms, 1 defect position): 23 s on 16 vCPUs (Intel Xeon).", "r²SCAN relaxation in a fixed cell, 3 runs (16 k-points, 5 steps): from 41 s (47 atoms) to 53 s (48 atoms) on 16 vCPUs (AMD EPYC), summing to 2.3 min.", "r²SCAN single point, 6 runs (47 atoms): from 28 s (16 k-points) to 2.6 min (128 k-points) on 16 vCPUs (AMD EPYC), summing to 7.1 min.", "r²SCAN single point, 2 runs (4 atoms): 7 s (192 k-points) and 21 s (1,536 k-points) on 4 vCPUs (AMD EPYC).", "Together these used 2.6 vCPU-hours.", "Its runs, timed or not, include those on the perfect crystal, but not any shared ones behind its element's energy."]}}